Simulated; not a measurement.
{"formula": "Sr2Cu(BO3)2", "space_group": "P2_1/c", "property": "electronic permittivity and Born charges", "method": {"name": "HSE06 perturbation theory, with the ions held, on the structure from r²SCAN, in its magnetic order", "program": "dft", "known_error": "In our tests of HSE06 on 15 magnetic insulators, beside four in which it gave no value or didn't finish, the electronic permittivity was typically 6% from the measured one, and no crystal's mean error was much over 10%, except in two compounds of Eu, whose values were 20 and 51% too high."}, "notes": ["The indices and the reflectance, at normal incidence, hold well below the gap and above the vibrations, and the polarisability is by Clausius and Mossotti's relation. A single permittivity is a mean over directions, and the single index and the reflectance follow from the mean electronic permittivity. The principal indices are listed lowest first, and the birefringence is their spread.", "Tensors have x along a and y in the plane of a and b, and a Born tensor is that of the atom at its site's listed position, with a row for each direction of the field. An element's sites are numbered in the structure's order.", "The structure's stability wasn't tested in HSE06.", "The remaining notes are on the crystal's structure and ground state.", "r²SCAN can choose the wrong magnetic order, or give one to a crystal that really has none."], "caution": "The crystal's structure or ground state is in some doubt; see the notes after the results.", "structure": {"cell": {"a": 5.727, "b": 8.822, "c": 6.011, "beta": 116.65}, "sites": [["Sr", "4e", 0.3287, 0.1047, 0.6614], ["Cu", "2a", 0, 0, 0], ["B", "4e", 0.1971, 0.7481, 0.3396], ["O", "4e", 0.0353, 0.1864, 0.1853], ["O", "4e", 0.2058, 0.5941, 0.8186], ["O", "4e", 0.4116, 0.6632, 0.3846]], "relaxed_in": "r²SCAN", "starting_structure": "a measured one from the Crystallography Open Database"}, "values": {"electronic_permittivity": 3.05, "refractive_index": 1.75, "principal_refractive_indices": [1.712, 1.726, 1.797], "birefringence": 0.085, "reflectance_below_the_gap": 0.074, "electronic_polarisability_Å3_per_formula_unit": 13.1, "electronic_permittivity_tensor": [[2.94, 0, 0.02], [0, 3.23, 0], [0.02, 0, 2.97]], "born_charges_e": [{"site": "Sr", "mean": 2.49, "tensor": [[2.48, 0.1, 0.1], [-0.05, 2.46, 0.12], [0.08, 0.05, 2.53]]}, {"site": "Cu", "mean": 1.8, "tensor": [[0.93, -0.46, -0.01], [-0.5, 2.3, -0.12], [0, -0.08, 2.16]]}, {"site": "B", "mean": 2.04, "tensor": [[2.63, 0, 0.21], [0.32, 2.68, -0.15], [0, -0.57, 0.81]]}, {"site": "O1", "mean": -1.75, "tensor": [[-2.06, 0.33, -0.08], [0.46, -1.86, -0.14], [0.07, -0.21, -1.34]]}, {"site": "O2", "mean": -1.82, "tensor": [[-1.43, 0.05, -0.04], [0.01, -2.47, -0.23], [0, -0.42, -1.55]]}, {"site": "O3", "mean": -1.86, "tensor": [[-2.09, 0.38, -0.19], [0.26, -1.95, 0.15], [-0.16, 0.25, -1.54]]}]}, "ground_state": {"method": "r²SCAN", "program": "dft", "energy_above_hull_meV_per_atom": 0, "magnetic_order": "ferromagnetic", "kind_of_order_is_decided_in_this_method": false}, "notes_on_the_results": {"notes": ["The remaining notes are on the crystal's structure and ground state.", "The magnetic order is undecided, since the lowest states are too close to rank with confidence.", "The gap depends on the order: in r²SCAN and on the same k-points, another state, with opposed spins and no net moment, has a gap that is 0.13 eV wider.", "Without a U, the gap in r²SCAN of a compound with moments on an open d shell can be several times too narrow."]}, "run_times": {"this_property": ["HSE06 single point (22 atoms, 18 k-points, spin-polarised): 30 s on 16 vCPUs (AMD EPYC).", "HSE06 DFPT permittivity and Born charges with their ground state (22 atoms, 18 k-points, spin-polarised): 12 min on 32 vCPUs (AMD EPYC).", "Together these used 6.3 vCPU-hours."]}}